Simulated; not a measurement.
{"formula": "Sr3CrTi2O9", "space_group": "C2/m", "property": "phonon spectrum", "method": {"name": "harmonic phonons by finite displacements in r²SCAN+U", "program": "Our DFT code for the forces and phonopy 4.13 for the interpolation, with our own scripts for the force constants and sums", "known_error": "In our tests of r²SCAN, 11 of 136 crystals with a measured structure had an imaginary mode, and in 7 crystals whose lowest mode was at 20i to 73i cm⁻¹, VASP's lay within 9 cm⁻¹ of it."}, "notes": ["The force constants are from frozen waves at 8 distinct wavevectors, on a superlattice that is at least 10 Å across.", "Its magnetic state has less symmetry than its space group, as has any distortion that comes with it, which can split modes, and where it makes two kinds of one named point, the softer is listed.", "The LO–TO splitting is from Born charges and ε∞ found by perturbation theory in our DFT code with PBEsol+U, on the crystal as relaxed in PBEsol+U, with a U of 2.8 eV on Cr, so the longitudinal modes and the highest frequency are less sure than the rest.", "The optical frequencies at Γ are without the shift of the longitudinal modes.", "The zone's boundary is listed only where a wave doubles the cell.", "The dispersion's lines are in the reciprocal axes of the conventional cell, and run from Γ up to the wave that doubles the primitive cell. A point with * is interpolated, which is least sure for the lowest branches, and can make a real mode imaginary. At ζ = 0 the longitudinal modes have their shift for that direction. The moments make some equivalent directions unlike. Each line is only one of those, and its indices don't say which.", "A negative frequency is an imaginary one.", "Wavevectors q are in the reciprocal axes of the conventional cell.", "The remaining notes are on the crystal's structure and ground state.", "r²SCAN+U can choose the wrong magnetic order, or give one to a crystal that really has none.", "With a U, an order of the d orbitals can distort a crystal far more than it really does."], "caution": "Some of these results are doubtful; see the notes after them.", "values": {"has_imaginary_modes": true, "most_imaginary_frequency_cm-1": -34, "most_imaginary_at": "q = (0, 0, 1/2)", "highest_frequency_cm-1": 838, "optical_frequencies_at_gamma_cm-1": [33, 64, 117, 124, 125, 127, 127, 129, 137, 145, 149, 153, 155, 159, 160, 167, 168, 246, 278, 279, 288, 344, 357, 366, 370, 383, 384, 405, 427, 430, 434, 478, 481, 490, 510, 513, 539, 545, 546, 568, 805, 830], "highest_longitudinal_frequency_at_gamma_cm-1": 832, "frequencies_at_zone_boundary_cm-1": {"q = (0, 0, 1/2)": [-34, 27, 34, 87, 88, 91, 94, 121, 129, 142, 142, 143, 151, 161, 181, 182, 212, 224, 224, 224, 240, 271, 282, 324, 324, 333, 347, 353, 424, 429, 430, 440, 440, 455, 457, 486, 487, 518, 534, 538, 540, 567, 777, 785, 836], "q = (1, 0, 0)": [66, 102, 103, 107, 113, 116, 119, 121, 122, 123, 156, 173, 191, 206, 216, 220, 220, 223, 256, 256, 258, 283, 284, 329, 329, 338, 341, 359, 366, 372, 379, 461, 469, 471, 472, 482, 503, 504, 527, 529, 538, 561, 776, 778, 812], "q = (1, 0, 1/2)": [77, 96, 110, 112, 115, 117, 117, 118, 119, 132, 142, 154, 173, 175, 175, 206, 210, 218, 221, 264, 273, 295, 315, 321, 323, 340, 341, 350, 362, 378, 403, 420, 423, 485, 495, 504, 513, 515, 517, 526, 526, 549, 738, 793, 820], "q = (1/2, 1/2, 0)": [86, 103, 106, 109, 112, 114, 119, 119, 121, 124, 131, 187, 189, 201, 201, 221, 227, 244, 252, 261, 275, 282, 316, 329, 334, 338, 342, 349, 370, 384, 387, 462, 467, 473, 474, 500, 507, 514, 520, 524, 536, 568, 775, 796, 798], "q = (1/2, 1/2, 1/2)": [110, 112, 112, 115, 115, 118, 118, 119, 126, 159, 162, 173, 174, 196, 197, 211, 214, 238, 245, 251, 266, 284, 307, 320, 324, 337, 340, 357, 366, 400, 405, 429, 429, 489, 490, 490, 500, 509, 514, 537, 551, 566, 751, 794, 806]}, "dispersion_cm-1": {"(ζ, 0, 0)": {"ζ = 0": [0, 0, 0, 33, 113, 124, 125, 125, 127, 129, 133, 137, 145, 153, 155, 155, 160, 166, 168, 189, 278, 279, 288, 344, 356, 366, 370, 378, 384, 405, 425, 430, 434, 463, 479, 481, 490, 510, 514, 545, 546, 568, 721, 805, 830], "ζ = 1/2*": [66, 68, 93, 109, 112, 114, 120, 124, 124, 127, 129, 166, 166, 176, 178, 182, 184, 215, 218, 236, 267, 287, 297, 298, 317, 321, 360, 362, 386, 410, 421, 437, 449, 474, 485, 489, 489, 511, 514, 540, 540, 565, 741, 796, 824], "ζ = 1": [66, 102, 103, 107, 113, 116, 119, 121, 122, 123, 156, 173, 191, 206, 216, 220, 220, 223, 256, 256, 258, 283, 284, 329, 329, 338, 341, 359, 366, 372, 379, 461, 469, 471, 472, 482, 503, 504, 527, 529, 538, 561, 776, 778, 812]}, "(0, ζ, 0)": {"ζ = 0": [0, 0, 0, 64, 117, 124, 125, 127, 127, 129, 137, 142, 149, 153, 154, 159, 160, 165, 167, 246, 264, 279, 288, 344, 357, 366, 369, 383, 384, 405, 427, 430, 434, 453, 478, 481, 490, 510, 513, 539, 546, 568, 690, 805, 830], "ζ = 1/2*": [95, 107, 111, 113, 114, 116, 120, 121, 135, 143, 148, 159, 171, 183, 198, 240, 243, 245, 252, 257, 260, 303, 310, 314, 318, 334, 350, 351, 377, 411, 419, 433, 437, 478, 484, 500, 501, 511, 514, 530, 544, 563, 773, 796, 800], "ζ = 1": [66, 102, 103, 107, 113, 116, 119, 121, 122, 123, 156, 173, 191, 206, 216, 220, 220, 223, 256, 256, 258, 283, 284, 329, 329, 338, 341, 359, 366, 372, 379, 461, 469, 471, 472, 482, 503, 504, 527, 529, 538, 561, 776, 778, 812]}, "(0, 0, ζ)": {"ζ = 0": [0, 0, 0, 33, 116, 124, 125, 126, 127, 129, 137, 139, 145, 153, 155, 159, 160, 165, 168, 219, 274, 278, 288, 344, 355, 366, 370, 382, 384, 405, 426, 430, 434, 463, 479, 481, 490, 510, 516, 540, 545, 568, 718, 805, 832], "ζ = 1/4*": [53, 54, 72, 85, 91, 94, 105, 112, 113, 116, 136, 139, 139, 161, 166, 172, 179, 184, 206, 246, 269, 286, 296, 299, 309, 348, 379, 392, 406, 407, 417, 438, 444, 461, 471, 472, 492, 517, 524, 540, 543, 567, 740, 802, 834], "ζ = 1/2": [-34, 27, 34, 87, 88, 91, 94, 121, 129, 142, 142, 143, 151, 161, 181, 182, 212, 224, 224, 224, 240, 271, 282, 324, 324, 333, 347, 353, 424, 429, 430, 440, 440, 455, 457, 486, 487, 518, 534, 538, 540, 567, 777, 785, 836]}}, "density_of_states": {"bin_width_cm-1": 50, "percent_of_modes": [0, 4, 20, 10, 8, 8, 9, 7, 6, 8, 11, 2, 0, 0, 0, 4, 2], "percent_imaginary": "<0.1"}, "mean_frequency_cm-1": null, "zero_point_energy_meV_per_atom": null, "vibrational_entropy_J_per_K_mol_atoms": null, "isochoric_heat_capacity_J_per_K_mol_atoms": null}, "structure": {"cell": {"a": 9.539, "b": 5.468, "c": 6.722, "beta": 90.55}, "sites": [["Sr", "2a", 0, 0, 0], ["Sr", "4i", 0.3333, 0, 0.665], ["Cr", "2c", 0, 0, 0.5], ["Ti", "4i", 0.3323, 0, 0.1692], ["O", "2b", 0, 0.5, 0], ["O", "4e", 0.25, 0.25, 0], ["O", "4i", 0.1693, 0, 0.3355], ["O", "8j", 0.0796, 0.2449, 0.6638]], "relaxed_in": "r²SCAN+U (U = 1 eV on Cr and 1.4 eV on Ti)", "starting_structure": "a calculated one from the Alexandria database"}, "ground_state": {"method": "r²SCAN+U", "program": "our DFT code", "energy_above_hull_meV_per_atom": 10, "magnetic_order": "antiferromagnetic"}, "notes_on_the_results": {"notes": ["There are imaginary modes at 1 of the 8 wavevectors that were calculated. The lowest calculated mode is 34i cm⁻¹ at q = (0, 0, 1/2). It has 100% of its kinetic energy on O. O moves furthest. So the crystal would distort at 0 K, unless zero-point motion prevents it. Heat can make such a structure stable, which harmonic phonons can't show.", "The sums over the modes don't count as values, since they need every mode to be real. With every imaginary mode taken as a real one of the same size, the sums over the zone give a mean frequency of 326 cm⁻¹, a zero-point energy of 60.7 meV per atom, and at 298 K an entropy of 21.2 and a heat capacity of 19.8 J/(K·mol of atoms). The lowest gap in the spectrum runs from 571 to 690 cm⁻¹.", "The forces are those of its calculated antiferromagnetic order at 0 K.", "Its d or f orbitals are ordered, and how its modes split depends on which of their states the search found.", "The remaining notes are on the crystal's structure and ground state.", "The crystal's relaxation began in space group P-3m1 with 15 atoms in the primitive cell, and didn't keep that symmetry.", "In our tests on oxides of tetravalent or pentavalent Cr, so narrow a gap in r²SCAN with a U was typically a quarter of HSE06's. So it may be several times too narrow, though the only one that we could set against measurement was too wide."]}, "run_times": {"this_property": ["Our DFT code, r²SCAN+U single point, 232 runs (spin-polarised): from 2.0 min (30 atoms, 192 k-points) to 11 min (60 atoms, 96 k-points) on 16 vCPUs, summing to 19 h.", "Our DFT code, PBEsol+U single point, 6 runs (30 atoms, spin-polarised): from 21 s (36 k-points) to 62 s (144 k-points) on 16 vCPUs (AMD EPYC), summing to 3.2 min.", "Our DFT code, PBEsol+U search for the lowest filling of the orbitals (30 atoms, 8 k-points, spin-polarised, light settings): 2.2 min on 4 vCPUs (AMD EPYC).", "Our DFT code, PBEsol+U relaxation, 2 runs (30 atoms, spin-polarised): 54 s (120 k-points, 2 steps) and 1.7 min (64 k-points, 12 steps) on 16 vCPUs (AMD EPYC).", "Our DFT code, PBEsol+U single point with band energies, 2 runs (30 atoms, 120 k-points, spin-polarised): 64 s (bands at 59 k-points) and 1.8 min (bands at 214 k-points) on 16 vCPUs (AMD EPYC).", "Our DFT code, PBEsol+U DFPT permittivity and Born charges with their ground state (30 atoms, 120 k-points, further k-points of its own for the field's response, spin-polarised): 26 min on 16 vCPUs (AMD EPYC).", "phonopy, phonon spectrum and thermal properties from given force constants (15 atoms): 8 s on 4 vCPUs (AMD EPYC).", "phonopy, phonon density of states from given force constants (15 atoms): 4 s on 4 vCPUs (AMD EPYC).", "phonopy, phonon dispersion from given force constants (15 atoms): 2 s on 4 vCPUs (AMD EPYC).", "Together these used 311 vCPU-hours."]}}